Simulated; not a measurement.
{"formula": "LaPtSi", "space_group": "I4_1md", "property": "electric field gradients and quadrupole couplings", "method": {"name": "r²SCAN", "program": "dft", "known_error": "These runs use's own PAW data, which differ from the ground state's."}, "notes": ["The gradients are for atoms at rest. Vzz is the tensor's principal value of largest size. A coupling is the size of eQVzz/h, for the isotope's tabulated quadrupole moment Q (Stone, IAEA, INDC(NDS)-0833, 2021).", "Spin–orbit coupling is left out, which can move the gradients at and beside Pt. In our tests it moved some heavy elements' by next to nothing, and Bi's in Bi₂Se₃ by over half.", "We haven't compared a gradient at Pt with measurement, so the known error doesn't cover it."], "caution": "Some of these results are doubtful; see the notes after them.", "structure": {"cell": {"a": 4.274, "c": 14.598}, "sites": [["La", "4a", 0, 0, 0], ["Pt", "4a", 0, 0, 0.4124], ["Si", "4a", 0, 0, 0.5804]], "relaxed_in": "r²SCAN", "starting_structure": "a calculated one from the Materials Project"}, "values": {"sites": {"La": {"Vzz_1e21_V_per_m2": 3.69, "asymmetry": 0.64, "isotope": "139La", "quadrupole_coupling_size_MHz": 18.4, "highest_NQR_line_MHz": 3.77}, "Pt": {"Vzz_1e21_V_per_m2": 45.6, "asymmetry": 0.05, "Vzz_axis": "at right angles to c"}, "Si": {"Vzz_1e21_V_per_m2": 1.25, "asymmetry": 0.18}}}, "ground_state": {"method": "r²SCAN", "program": "dft", "energy_above_hull_meV_per_atom": 0, "magnetic_order": "none"}, "notes_on_the_results": {"notes": ["Among the atoms of Pt, Vzz lies along 2 different directions.", "By Löwdin's projections in the DFT code, Pt's d orbitals hold 8.98 electrons, and dxy + dx²−y² − (dxz + dyz)/2 − dz² is −0.13, with z along the axis of Vzz. These counts move charge from anions to cations, so they compare only between sites with like neighbours, and to about 0.03 electron. A positive imbalance makes Vzz more positive, but uneven p orbitals, which aren't counted, often outweigh it.", "The gradient at Pt is what is left of large parts that cancel.", "At La and Si, a coarser mesh of k-points may change the gradient by up to a quarter, or by 0.04 × 10²¹ V/m² where it is small."]}, "run_times": {"this_property": ["r²SCAN single point with electric field gradients (6 atoms, 3,087 k-points): 2.2 min on 4 vCPUs (Intel Xeon).", "r²SCAN single point with electric field gradients on a coarser k-mesh as a check (6 atoms, 1,728 k-points): 38 s on 4 vCPUs (Intel Xeon).", "r²SCAN single point (6 atoms, 800 k-points): 22 s on 4 vCPUs (AMD EPYC).", "Together these used 13 vCPU-minutes."]}}